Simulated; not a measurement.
{"material": "amorphous SiO₂/largely crystalline HfO₂ with an oxide layer of 50% Be and 50% Sn", "family": "dipole layers between amorphous silica and largely crystalline hafnia", "design": {"dopant": "Sn", "codopant": "Be", "share": 50}, "added_cations_1e14_per_cm2": {"Be": 3.63, "Sn": 3.63}, "method": "Learned potentials made this structure. NEP89 quenched the two films, and PET-MAD relaxed them, and then, with every mass set to 25 u, melted the middle of the stack at 5000 K, held it at 3200 K for 4.5 ps, cooled it to 1400 K in 9 ps and then to 100 K, and relaxed it. r²SCAN at 500 eV (PAW, Γ point, dipole correction) then relaxed it for up to 12 steps, towards 0.12 eV/Å. Atoms tagged 0 stayed where the potentials put them, and those tagged 2 moved as one body. The undoped stacks' and crystalline oxides' values were calculated beforehand in the DFT code, with the same PAW files. A threshold shift is the vacuum step of a blank, which is the same stack with a layer of HfO₂, less this stack's.", "check_against_measurements": "This method missed its check: for six elements, differences between mean shifts were 0.32 V off, where 0.25 was allowed and predicting no change gives 0.44. That supports a large change's direction, and not its size. The other quantities are unchecked. No measured shift was compared for Be. No measured shift was compared for Sn.", "limits": "There is no silicon channel, gate metal or fixed charge, and the layer was put at the interface by hand. The potentials have no explicit long-range electrostatics. PET-MAD's energies favour large dipoles more than r²SCAN's do, so it probably exaggerates differences between layers. The slab's free faces can set its gap. The melt's height is fixed by an assumed volume for each oxide, which the added thickness mostly repeats.", "note": "This is one small glass. Its step scatters from glass to glass by 0.6 to 1.2 V, depending on the layer, so only the mean of many is a prediction. A state's shares are as the DFT code divides it among the atoms, and another division would give other shares.", "zero_of_the_shifts": "The blank only adds HfO₂ to HfO₂, which should shift nothing, yet its vacuum step lies 0.26 ± 0.05 V from that of the stack with no layer, for an unknown cause. So the zero of these shifts is unsure by about that much, and those from the blank were mostly more negative than the measured ones.", "threshold_shift_of_all_cells_V": {"mean": -0.002, "standard_error": 0.074, "cells": 120, "mean_from_the_stack_with_no_layer": 0.257}, "r2SCAN": {"vacuum_step_hafnia_less_silica_eV": -0.431, "slab_gap_eV": 1.614, "highest_filled_state_shares": {"O": 0.95, "Si": 0.0, "Hf": 0.03, "Be": 0.01, "Sn": 0.0}, "lowest_empty_state_shares": {"O": 0.54, "Si": 0.04, "Hf": 0.01, "Be": 0.01, "Sn": 0.4}, "threshold_shift_V": -1.465, "largest_force_left_eV_per_angstrom": 0.06, "dopants": {"Be": {"effective_coordination_number": 3.21, "oxygen_bond_angstrom": 1.572, "share_of_its_oxygens_on_Si": 0.5, "share_of_its_oxygens_on_Hf": 0.5}, "Sn": {"effective_coordination_number": 4.44, "oxygen_bond_angstrom": 2.014, "share_of_its_oxygens_on_Si": 0.72, "share_of_its_oxygens_on_Hf": 0.33}}, "Si_O_Si_bridges": 39, "oxygens_on_one_Si": 18, "O_O_bonds": 0}, "structure_from_the_learned_potentials": {"cell_angstrom": [10.5, 10.5, 28.0], "elements": "O O O O Si Si O Si Si Si Si O O Si O O O O Si O O O Si O O O Si Si O Si Si Si Si O O O O Si O O O Si O Si O O O O Si O O O O O O Si Si O Si O O O O O Si O O O O Si O O Hf O O O O O O O O O O O O O O Hf O Hf O Hf O O Hf O O O O O Hf Hf O Hf O O O O O Hf O Hf Hf Hf O Hf O Hf O Hf O O O O O O Hf Hf Hf O Hf O O O Hf Hf Hf O O O O Hf Hf O O Be O Sn Be O O O Sn O O Sn O Be O Be O Sn O O", "tags": "11100110101111110100100100100100010101110111101110000011010011101010010111211112112221122211221212112121222222211222121212121112221211212112111211111111111111111111", "positions_angstrom": [[1.859, 3.663, 10.645], [10.11, 10.179, 14.687], [1.198, 7.797, 12.664], [1.158, 9.436, 7.1], [10.282, 9.322, 7.907], [7.796, 6.233, 11.893], [6.182, 3.259, 14.761], [3.871, 9.848, 6.415], [0.366, 3.726, 13.272], [7.702, 5.45, 6.366], [3.536, 0.363, 9.227], [4.716, 7.344, 10.822], [1.16, 6.238, 10.525], [9.255, 9.082, 13.916], [6.548, 3.951, 17.53], [2.137, 0.946, 9.774], [6.388, 6.367, 6.167], [1.305, 10.167, 11.902], [8.786, 3.986, 8.759], [4.925, 8.612, 6.245], [10.24, 4.444, 9.215], [4.45, 1.598, 8.736], [5.206, 7.167, 6.928], [9.989, 0.978, 10.892], [5.641, 7.363, 8.493], [8.546, 9.056, 5.327], [4.724, 8.875, 11.343], [4.771, 2.083, 7.223], [7.656, 3.997, 5.632], [1.241, 4.818, 9.735], [1.164, 9.407, 5.489], [3.706, 4.853, 7.823], [9.131, 0.048, 5.73], [4.773, 5.063, 9.121], [3.899, 6.18, 6.887], [7.874, 3.433, 10.082], [9.299, 10.493, 7.359], [7.243, 3.428, 11.61], [5.292, 9.906, 14.744], [3.588, 8.936, 12.467], [9.624, 7.906, 7.446], [10.348, 9.892, 11.09], [2.259, 9.776, 14.436], [3.901, 5.605, 14.977], [4.337, 10.034, 10.316], [0.422, 7.996, 5.081], [9.962, 3.092, 12.062], [6.949, 6.108, 10.489], [5.516, 6.392, 9.761], [3.931, 3.467, 6.991], [6.352, 2.299, 7.091], [4.395, 0.877, 6.18], [0.125, 0.099, 5.023], [2.744, 9.601, 5.23], [7.631, 1.849, 12.225], [2.094, 9.118, 12.973], [9.46, 7.758, 5.81], [9.378, 9.308, 12.247], [7.792, 2.586, 6.437], [8.871, 6.288, 5.59], [7.894, 4.676, 12.424], [5.675, 3.482, 12.01], [9.366, 6.661, 11.661], [8.246, 1.367, 5.448], [5.106, 3.28, 13.562], [8.867, 2.793, 7.648], [4.46, 6.99, 14.301], [2.251, 5.004, 8.522], [7.91, 5.144, 7.972], [0.466, 6.518, 11.961], [3.472, 9.816, 8.003], [10.405, 9.291, 9.578], [6.182, 7.766, 14.695], [9.612, 7.558, 14.404], [1.462, 9.477, 22.974], [0.786, 7.689, 17.314], [8.412, 5.939, 19.3], [8.492, 7.847, 17.468], [3.273, 7.745, 17.351], [6.705, 5.978, 22.977], [0.453, 9.493, 19.101], [3.98, 4.396, 13.832], [1.777, 7.726, 21.157], [9.52, 9.482, 22.924], [9.516, 5.986, 22.932], [5.032, 5.276, 16.116], [0.388, 2.453, 18.942], [5.557, 0.729, 22.546], [4.307, 4.236, 20.964], [8.149, 5.982, 21.455], [3.154, 9.45, 19.349], [1.966, 9.344, 17.707], [4.307, 0.729, 20.959], [7.033, 4.231, 21.161], [4.546, 7.789, 18.849], [7.032, 0.73, 21.161], [6.116, 8.006, 16.827], [4.263, 5.989, 22.922], [5.778, 6.161, 18.904], [2.431, 5.768, 15.583], [5.561, 4.23, 22.549], [9.837, 0.741, 18.843], [7.031, 7.73, 21.163], [4.823, 4.341, 18.908], [1.78, 0.729, 21.157], [9.559, 0.73, 20.971], [9.519, 2.48, 22.926], [6.706, 9.48, 22.977], [1.778, 4.233, 21.151], [2.895, 9.478, 21.441], [4.264, 9.481, 22.914], [9.848, 4.273, 18.756], [7.256, 9.624, 17.679], [0.314, 0.728, 22.552], [9.558, 4.233, 20.972], [5.557, 7.73, 22.549], [8.917, 0.258, 17.064], [0.315, 4.229, 22.552], [0.498, 5.931, 19.112], [0.312, 7.727, 22.555], [8.391, 9.607, 19.354], [1.461, 5.975, 22.975], [6.388, 0.993, 17.644], [1.462, 2.482, 22.968], [9.024, 5.146, 17.019], [7.382, 6.195, 15.388], [7.255, 6.186, 17.509], [2.898, 5.98, 21.444], [8.147, 9.48, 21.453], [4.264, 2.481, 22.913], [1.996, 2.578, 17.506], [6.706, 2.48, 22.973], [5.616, 2.537, 19.347], [1.551, 2.575, 13.224], [8.149, 2.48, 21.451], [9.906, 7.675, 18.875], [2.896, 2.482, 21.439], [8.352, 2.471, 19.136], [2.895, 2.224, 15.732], [9.56, 7.727, 20.971], [3.251, 6.072, 19.334], [2.044, 5.943, 17.589], [4.676, 0.748, 18.865], [4.306, 7.729, 20.961], [6.12, 9.438, 11.949], [10.145, 0.199, 16.11], [0.763, 5.266, 12.931], [6.366, 0.335, 13.292], [9.133, 1.875, 11.788], [0.842, 4.223, 17.278], [7.062, 7.125, 12.975], [4.699, 1.618, 13.466], [9.306, 5.736, 15.147], [3.632, 0.062, 17.126], [9.992, 3.956, 14.628], [1.378, 1.914, 11.326], [3.055, 2.058, 19.17], [6.899, 2.45, 18.355], [0.885, 0.591, 17.062], [5.963, 4.051, 16.063], [7.666, 9.48, 14.235], [3.654, 0.544, 15.155], [5.731, 9.434, 19.056], [3.302, 4.163, 17.709]]}, "structure_after_r2SCAN": {"cell_angstrom": [10.5, 10.5, 28.0], "elements": "O O O O Si Si O Si Si Si Si O O Si O O O O Si O O O Si O O O Si Si O Si Si Si Si O O O O Si O O O Si O Si O O O O Si O O O O O O Si Si O Si O O O O O Si O O O O Si O O Hf O O O O O O O O O O O O O O Hf O Hf O Hf O O Hf O O O O O Hf Hf O Hf O O O O O Hf O Hf Hf Hf O Hf O Hf O Hf O O O O O O Hf Hf Hf O Hf O O O Hf Hf Hf O O O O Hf Hf O O Be O Sn Be O O O Sn O O Sn O Be O Be O Sn O O", "tags": "11100110101111110100100100100100010101110111101110000011010011101010010111211112112221122211221212112121222222211222121212121112221211212112111211111111111111111111", "positions_angstrom": [[1.864, 3.55, 10.575], [10.111, 9.988, 14.494], [1.167, 7.639, 12.657], [1.158, 9.436, 7.1], [10.282, 9.322, 7.907], [7.779, 6.089, 11.822], [6.1, 2.908, 14.556], [3.871, 9.848, 6.415], [0.312, 3.572, 13.196], [7.702, 5.45, 6.366], [3.544, 0.351, 9.225], [4.701, 7.281, 10.791], [1.195, 6.143, 10.539], [9.21, 8.884, 13.792], [6.478, 3.642, 17.312], [2.112, 0.882, 9.728], [6.388, 6.367, 6.167], [1.292, 10.01, 11.878], [8.786, 3.986, 8.759], [4.925, 8.612, 6.245], [10.243, 4.42, 9.204], [4.45, 1.598, 8.736], [5.206, 7.167, 6.928], [9.988, 0.842, 10.871], [5.641, 7.363, 8.493], [8.546, 9.056, 5.327], [4.701, 8.814, 11.308], [4.771, 2.083, 7.223], [7.656, 3.997, 5.632], [1.252, 4.748, 9.724], [1.164, 9.407, 5.489], [3.706, 4.853, 7.823], [9.131, 0.048, 5.73], [4.784, 5.033, 9.09], [3.899, 6.18, 6.887], [7.872, 3.366, 10.033], [9.299, 10.493, 7.359], [7.206, 3.285, 11.538], [5.293, 9.728, 14.658], [3.566, 8.822, 12.435], [9.624, 7.906, 7.446], [10.347, 9.759, 11.065], [2.23, 9.515, 14.436], [3.845, 5.334, 14.777], [4.303, 10.009, 10.327], [0.422, 7.996, 5.081], [9.952, 3.002, 11.918], [6.948, 6.016, 10.416], [5.517, 6.355, 9.734], [3.931, 3.467, 6.991], [6.352, 2.299, 7.091], [4.395, 0.877, 6.18], [0.125, 0.099, 5.023], [2.744, 9.601, 5.23], [7.636, 1.727, 12.15], [2.066, 8.948, 12.939], [9.46, 7.758, 5.81], [9.335, 9.1, 12.128], [7.792, 2.586, 6.437], [8.871, 6.288, 5.59], [7.793, 4.54, 12.384], [5.621, 3.266, 11.833], [9.362, 6.445, 11.6], [8.246, 1.367, 5.448], [5.011, 3.006, 13.361], [8.867, 2.793, 7.648], [4.413, 6.729, 14.12], [2.251, 5.004, 8.522], [7.91, 5.144, 7.972], [0.453, 6.365, 11.951], [3.472, 9.816, 8.003], [10.429, 9.208, 9.546], [6.101, 7.549, 14.558], [9.558, 7.358, 14.266], [1.384, 9.167, 22.752], [0.695, 7.371, 17.074], [8.33, 5.64, 19.086], [8.415, 7.544, 17.25], [3.2, 7.446, 17.123], [6.626, 5.669, 22.755], [0.385, 9.186, 18.852], [3.911, 4.142, 13.613], [1.698, 7.417, 20.936], [9.442, 9.172, 22.703], [9.438, 5.676, 22.71], [4.984, 4.967, 15.884], [0.33, 2.156, 18.755], [5.479, 0.419, 22.324], [4.229, 3.926, 20.742], [8.071, 5.672, 21.233], [3.067, 9.127, 19.12], [1.892, 9.036, 17.464], [4.228, 0.419, 20.737], [6.954, 3.921, 20.939], [4.464, 7.497, 18.638], [6.953, 0.42, 20.939], [6.021, 7.714, 16.654], [4.184, 5.679, 22.7], [5.688, 5.851, 18.699], [2.373, 5.476, 15.378], [5.482, 3.921, 22.327], [9.776, 0.448, 18.642], [6.952, 7.421, 20.942], [4.746, 4.031, 18.708], [1.702, 0.419, 20.935], [9.481, 0.421, 20.749], [9.44, 2.17, 22.704], [6.627, 9.171, 22.755], [1.699, 3.923, 20.93], [2.816, 9.168, 21.219], [4.185, 9.172, 22.692], [9.778, 3.962, 18.56], [7.188, 9.339, 17.476], [0.236, 0.419, 22.33], [9.48, 3.923, 20.75], [5.478, 7.42, 22.328], [8.861, -0.034, 16.852], [0.237, 3.92, 22.331], [0.42, 5.631, 18.895], [0.234, 7.418, 22.334], [8.326, 9.312, 19.128], [1.383, 5.666, 22.753], [6.322, 0.704, 17.421], [1.383, 2.173, 22.746], [8.937, 4.848, 16.837], [7.309, 5.945, 15.194], [7.162, 5.881, 17.324], [2.819, 5.67, 21.222], [8.069, 9.171, 21.231], [4.186, 2.171, 22.691], [1.934, 2.288, 17.321], [6.627, 2.17, 22.751], [5.564, 2.238, 19.142], [1.478, 2.402, 13.164], [8.071, 2.17, 21.23], [9.832, 7.373, 18.659], [2.818, 2.172, 21.217], [8.282, 2.169, 18.901], [2.913, 2.007, 15.559], [9.481, 7.418, 20.749], [3.172, 5.778, 19.108], [1.97, 5.638, 17.386], [4.626, 0.457, 18.675], [4.228, 7.419, 20.739], [6.115, 9.351, 11.88], [10.098, -0.027, 15.928], [0.757, 5.105, 12.904], [6.382, 0.207, 13.251], [9.116, 1.768, 11.702], [0.767, 3.915, 17.069], [7.048, 7.032, 12.851], [4.607, 1.359, 13.23], [9.246, 5.553, 15.031], [3.567, -0.207, 16.962], [9.865, 3.76, 14.488], [1.342, 1.817, 11.266], [3.001, 1.78, 18.969], [6.832, 2.153, 18.133], [0.838, 0.336, 16.856], [5.901, 3.735, 15.855], [7.647, 9.312, 14.153], [3.637, 0.315, 15.03], [5.663, 9.141, 18.846], [3.238, 3.874, 17.498]]}, "run_times": ["melt and quench of 2 cells with the learned potential PET-MAD, 64 runs (164 atoms): 2,167 to 7,486 s each on 4 vCPUs (AMD EPYC, Intel Xeon).", "r²SCAN relaxation, 128 runs (164 atoms): 135 to 988 s each on 16 vCPUs (AMD EPYC, Intel Xeon).", "HSE06 single point, 4 runs (164 atoms): 730 to 1,393 s each on 16 vCPUs (AMD EPYC, Intel Xeon)."]}